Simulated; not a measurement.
{"formula": "Ag3AsSe4", "space_group": "Pmn2_1", "property": "point defect", "of": {"defect": "Se on As's site"}, "method": {"name": "r²SCAN+rVV10 supercell at one k-point, searched from several starting structures in PBEsol, corrected for its size, and set against HSE06's band edges", "program": "VASP 6.6.1, with our DFT code for the band edges and the permittivity, and pydefect 0.10.1 for the correction"}, "notes": ["Only the nearest neighbours are listed, so longer bonds may be left out.", "The remaining notes are on the crystal's structure and ground state.", "r²SCAN+rVV10 puts Cu's and Ag's filled d levels too high, so such a compound's gap is typically 0.6 to 1.1 eV too narrow, and can close."], "caution": "Some of these results are doubtful; see the notes after them.", "values": {"stable_charges": null, "transition_levels": null, "formation_energy_with_fermi_level_at_valence_band_top_eV": null, "formation_energy_with_fermi_level_in_mid_gap_eV": null}, "structure": {"cell": {"a": 7.97, "b": 7.409, "c": 6.664}, "sites": [["Ag", "2a", 0, 0.1627, 0], ["Ag", "4b", 0.2001, 0.2792, 0.3701], ["As", "2a", 0, 0.7996, 0.3993], ["Se", "2a", 0, 0.0755, 0.5756], ["Se", "2a", 0, 0.8132, 0.0466], ["Se", "4b", 0.2354, 0.6292, 0.4978]], "relaxed_in": "r²SCAN+rVV10", "starting_structure": "a guess, made by putting other elements into another crystal's structure, and relaxing or resizing it with learned potentials"}, "ground_state": {"method": "r²SCAN+rVV10", "program": "our DFT code", "energy_above_hull_meV_per_atom": 39, "magnetic_order": "none"}, "notes_on_the_results": {"notes": ["Charges from +1 to −1 were calculated, in a supercell of 48 atoms whose images lie 10.0 Å apart. There, at one mean-value k-point, away from Γ, VASP relaxed ten defect structures with PBEsol, and then, with r²SCAN+rVV10, the best at each charge that the defect held. A relaxation stops, often at its first step in the second functional, once it is predicted to gain under 4 meV more in the first or 8 meV in the second, and that gain is counted. One that runs out of steps may have up to 50 meV left. The size correction (after Kumagai and Oba) uses a static permittivity of 11.7 to 12.9 by axis, from our DFT code's perturbation theory with r²SCAN. That functional gives this crystal a direct gap of only 0.43 eV, so the permittivity is a rough one, from a coarse k-mesh that avoids the points of high symmetry.", "The band edges are HSE06's, by our DFT code, 0.9 eV apart. Aligned by the mean electrostatic potential, HSE06's valence-band top lies 0.37 eV below r²SCAN+rVV10's, and its conduction-band bottom 0.25 eV above r²SCAN+rVV10's, whose gap is 0.31 eV with the supercell's settings. Unless it is said below, a deep level stays put while those edges move, so its depth changes by that edge's shift.", "The defect's levels aren't settled, since at a charge of −1 the whole cell rearranged. Started from the same rearrangement, the perfect supercell gains nothing that matters in PBEsol, so the rearrangement is the defect's own, and reaches too far for this cell.", "The study goes on without counting those runs of the defect, so none of the numbers below is settled. That leaves no calculated state at a charge of −1, though one there may be stable. It may lie far lower, so any formation energy below may be far too high, and any charge beyond those that were calculated is a guess. As the Fermi level rises through the gap, the defect's charge goes from +1 to 0. (+1/0) lies 0.28 eV above the valence-band top and 0.65 eV below the conduction-band bottom. A missing state could only deepen the donor level.", "At a charge of +1, it has 4 Se at 2.37 to 2.54 Å, where As had 4 Se at 2.35 Å. At a charge of 0, with one unpaired electron and 48% of the atoms' spin on two Se, it has 4 Se at 2.41 to 2.55 Å, where As had 4 Se at 2.35 Å.", "Formation energy, not settled: 1.34 eV with the Fermi level in mid-gap (1.06 eV at the valence-band top and 1.34 eV at the conduction-band bottom), under the conditions of growth that favour the defect most, with chemical potentials, counted from the elements at 0 K, of −0.05 eV for Se and −0.30 eV for As, in equilibrium with solid AgSe₂ (structure by analogy), solid Ag₃AsSe₃ and solid AgAsSe₂ (structure by analogy). These energies put the crystal 39 meV per atom above its competing phases of other formulas, so it is taken as level with them, which narrows the chemical potentials' range or fixes them.", "At a charge of +1 the defect can capture an electron from the conduction-band bottom, which frees 0.65 eV. Its luminescence isn't settled, since its levels aren't, so these numbers are only for information. The atoms then move, by 3.6 amu^½ Å in mass-weighted distance, and give 0.11 eV to phonons, so the emission peaks at 0.54 eV. Of that relaxation, 0.03 eV is the correction for the cell's size, mostly for the ions' polarisation beyond it. The motion and its forces are only those within the cell. They relax too little within the cell for the phonons' energy to be told from noise, but by a classical estimate the band is 0.17 eV wide at half its height at 300 K. As it came, that energy is 16 meV, for a Huang–Rhys factor of 6.5, which is only for information. The two states' parabolas cross 0.70 eV up, which is the classical barrier to capture without light. Any error in HSE06's gap passes into these energies.", "At a charge of −1 at least one starting structure didn't settle, or rearranged the whole cell, and is left out. Not every starting structure settled in the search for a distortion that traps an electron at a charge of +1, so a lower state at a charge of 0 may have been missed.", "These further numbers aren't settled. A state at a charge of −1 isn't counted, since the whole cell rearranged. If it is counted, then by r²SCAN+rVV10's own states, at +1, 0 and −1, (0/−1) lies 0.46 eV below the conduction-band bottom.", "The remaining notes are on the crystal's structure and ground state.", "An estimate puts this formula's other structure higher. It rests on a stored DFT result in our DFT code's r²SCAN, shifted by a fit to the scale of our DFT code's r²SCAN+rVV10. Only the shift depends on a structure that a learned potential relaxed."], "on_the_method": {"known_error": "This sort of defect wasn't checked systematically, but donors' levels deeper than 0.1 eV were 0.4 eV from measured ones on average, and anion vacancies' 0.6 eV; formation energies were 0.5 eV off for Schottky and Frenkel pairs, nearly all in halides, and a like calculation of neutral oxygen vacancies was 0.8 eV off."}}, "run_times": {"this_property": ["Our DFT code, r²SCAN single point, 2 runs (16 atoms): 28 s (36 k-points) and 65 s (120 k-points) on 4 vCPUs (AMD EPYC).", "Our DFT code, r²SCAN single point with band energies (16 atoms, 72 k-points, bands at 94 k-points): 37 s on 16 vCPUs (AMD EPYC).", "Our DFT code, r²SCAN single point with band energies (16 atoms, 72 k-points, bands at 11 k-points): 51 s on 4 vCPUs (AMD EPYC).", "Our DFT code, HSE06 single point with band energies (16 atoms, 54 k-points, bands at 2 k-points): 5.8 min on 16 vCPUs (AMD EPYC).", "Our DFT code, HSE06 single point (16 atoms, 54 k-points): 5.5 min on 16 vCPUs (AMD EPYC).", "Our DFT code, r²SCAN single point with band energies (16 atoms, 54 k-points, bands at 4 k-points): 28 s on 4 vCPUs (AMD EPYC).", "Our DFT code, r²SCAN DFPT permittivity and Born charges with their ground state (16 atoms, 36 k-points): 11 min on 16 vCPUs (AMD EPYC).", "Our DFT code, r²SCAN DFPT Γ-point phonons with their ground state (16 atoms, 36 k-points): 92 min on 16 vCPUs (AMD EPYC).", "pydefect, finite-size charge corrections, 11 runs: 2 s each on 4 vCPUs (AMD EPYC), summing to 22 s.", "Its runs, timed or not, include those on the perfect crystal, and any on an element, but not those behind its hull of competing phases."]}}